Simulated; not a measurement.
{"formula": "Sc2Co2Sn", "space_group": "C2/c", "property": "plasma frequency and Fermi velocity", "method": {"name": "r²SCAN", "program": "The DFT code and BoltzTraP2 26.3.1", "known_error": "In our tests on 28 metals, its plasma frequencies missed the measured ones by 13% in the median and were mostly too high, most of all in the magnets Fe and FeSn, at 1.7 and 2.6 times the measured."}, "notes": ["BoltzTraP2 interpolated the bands from 1624 irreducible k-points. The sums over the Fermi surface are at 300 K, without spin–orbit coupling. The plasma frequency is Drude's, unscreened. All electrons are taken to have one mean free path λ, which isn't calculated. Correlations that make electrons heavier are left out.", "These are the figures of the magnetic order that is given, and can change much with that order.", "The remaining notes are on the crystal's structure and ground state.", "r²SCAN puts the magnetic metals Cr, Fe and Co too low in energy beside many of their compounds, so one that has been made can seem unstable, most of all where that element is among its competing phases.", "r²SCAN can give a metal moments that are too large, or that the real one lacks, and can choose the wrong order."], "values": {"plasma_frequency_eV": 2.22, "rms_fermi_velocity_1e5_m_per_s": 2.71, "resistivity_times_mean_free_path_1e-16_ohm_m2": 29.1, "lowest_plasma_frequency_eV": 1.66, "highest_plasma_frequency_eV": 2.64, "resistivity_times_mean_free_path_along_best_axis_1e-16_ohm_m2": 21.4, "resistivity_times_mean_free_path_along_worst_axis_1e-16_ohm_m2": 43.9}, "structure": {"cell": {"a": 9.232, "b": 5.151, "c": 7.561, "beta": 105.77}, "sites": [["Sc", "8f", 0.1498, 0.1589, 0.1486], ["Co", "8f", 0.1467, 0.3491, 0.5024], ["Sn", "4e", 0, 0.6685, 0.25]], "relaxed_in": "r²SCAN", "starting_structure": "a calculated one from the Alexandria database"}, "ground_state": {"method": "r²SCAN", "program": "dft", "energy_above_hull_meV_per_atom": 94, "magnetic_order": "antiferromagnetic"}, "notes_on_the_results": {"notes": ["The plasma frequency is 2.64 eV at 10° from the normal to the ab plane, 2.23 along b and 1.66 at 10° from a, with a root mean square of 2.22. On their own k-mesh, these sums have 0.44 states per eV and atom at the Fermi level.", "The resistivity times λ is 21.4 × 10⁻¹⁶ Ω m² at 8° from the normal to the ab plane, 29.7 along b and 43.9 at 8° from a, with a harmonic mean of 29.1."]}, "run_times": {"this_property": ["r²SCAN single point with band energies, 7 runs (10 atoms, 576 k-points, spin-polarised): from 73 s (bands at 541 k-points) to 2.4 min (bands at 320 k-points) on 16 vCPUs (Intel Xeon), summing to 11 min.", "BoltzTraP2, band interpolation and Boltzmann transport, 3 runs (10 atoms, 12 bands): from 3 s (203 irreducible k-points) to 14 s (1,624 irreducible k-points) on 4 vCPUs (AMD EPYC), summing to 21 s.", "Together these used 3.1 vCPU-hours."]}}